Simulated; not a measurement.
{"formula": "YbAgGe", "space_group": "P-62m", "property": "the elastic constants, and the bulk, shear and Young's moduli", "method": {"name": "small strains, starting from the crystal as relaxed in RPBE", "program": "our DFT code", "run_in": "RPBE", "as_run": ["Our DFT code strained the relaxed crystal, in RPBE."], "in_general": "The cell is strained slightly along each independent direction, its atoms are relaxed, and the elastic constants are read from the stresses, in the ground state's own method and magnetic order. The moduli are Hill's means for a dense polycrystal at 0 K. They say how a perfect crystal gives at first, and nothing of when it yields or breaks. Our DFT code, VASP or ABINIT gives the forces and stresses, and our own scripts fit the constants to them. Outside our DFT code they also relax the atoms, and they correct VASP's stress for its cutoff."}, "notes": ["Our DFT code strained the relaxed crystal, in RPBE."], "structure": {"cell": {"a": 7.28, "c": 4.324}, "sites": [["Yb", "3f", 0.4207, 0, 0], ["Ag", "3g", 0.7532, 0, 0.5], ["Ge", "1a", 0, 0, 0], ["Ge", "2d", "1/3", "2/3", 0.5]], "relaxed_in": "RPBE", "starting_structure": "a measured one from the Crystallography Open Database"}, "values": {"bulk_modulus_in_GPa": 58, "shear_modulus_in_GPa": 28, "Young's_modulus_in_GPa": 73}, "notes_on_the_results": {"notes": ["Elastic constants in GPa (atoms relaxed under strains of about 2%, x along a and y in the plane of a and b): C₁₁ = 87.2, C₁₂ = 35.9, C₁₃ = 48.8, C₃₃ = 81.2, C₄₄ = 42.6.", "A polycrystal, by Hill's mean: bulk modulus 58.0 GPa, shear modulus 28.2 GPa, Young's modulus 72.8 GPa, Poisson's ratio 0.29."]}, "run_times": {"this_calculation": ["Our DFT code, RPBE relaxation in a fixed cell for the elastic constants, 4 runs (9 atoms, 1,600 k-points): from 89 s (3 steps) to 11 min (4 steps) on 16 vCPUs (Intel Xeon), summing to 25 min."]}}